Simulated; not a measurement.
{"formula": "EuAl4S7", "space_group": "Pmn2_1", "property": "relaxed structure and formation energy", "method": {"name": "r²SCAN", "program": "dft", "known_error": "On compounds other than oxides and halides in our tests, it missed measured formation enthalpies by 0.06 eV per atom and volumes by 1.6% on average. Its competing phases and elements may have used any of our builds. Put on one zero, their energies agreed within 0.13 meV per atom in nine of ten, but about one magnetic run in fifty ended in another state."}, "notes": ["A learned potential took the relaxation's first steps, and DFT finished it. No distortion of lower symmetry was looked for, except any that an order of spins or orbitals brings, so the crystal may be unstable against one.", "The hull is built from a list of measured and predicted phases of these elements, in the same method. Most of those were relaxed by a learned potential and then loosely by DFT, which in a few left the potential's cell as it was.", "A label such as Al1 counts that element's sites, in the structure's order.", "Our list of phases has no other structure of this formula, so none was compared.", "r²SCAN can make the volume of a compound of divalent Eu 5% too small.", "r²SCAN can choose the wrong magnetic order, or give one to a crystal that really has none."], "caution": "Some of these results are doubtful; see the notes after them.", "values": {"formation_energy_eV_per_atom": -1.444, "energy_above_hull_meV_per_atom": 43, "cohesive_energy_eV_per_atom": 4.55, "band_gap_eV": 1.32, "gap_is_direct": true, "least_direct_gap_eV": 1.32, "density_g_per_cm3": 2.88, "volume_Å3_per_atom": 23.23, "magnetic_order": "ferromagnetic", "kind_of_order_is_decided_in_this_method": false, "net_moment_μB_per_formula_unit": 7.0, "dimensions_of_bonding": 3, "is_polar": true, "nearest_neighbours_Å": {"Al–S": 2.22, "Eu–S": 3.01}, "neighbours": {"Eu": "8 S (5 at 3.01 to 3.20 and 3 at 3.83 to 3.84 Å) and 2 Al at 3.75 Å [4 more S at 4.20 to 4.23 Å]", "Al1 and Al2": "4 S at 2.22 to 2.30 Å [AlS₄ tetrahedron, angles 103 to 127°]", "S1": "2 Al at 2.24 Å (107° apart) and 2 Eu at 3.01 and 3.84 Å", "S2 and S3": "2 Al at 2.22 to 2.24 Å (108 to 110° apart) and 1 Eu at 3.08 to 3.20 Å", "S4": "3 Al (1 at 2.29 and 2 at 2.30 Å) and 1 Eu at 3.83 Å"}, "shortest_distances_of_other_pairs_Å": {"Al–Al": 3.59}, "lowest_mixture_of_other_formulas": [{"formula": "EuAl2S4", "space_group": "Cccm", "share_of_atoms": 0.583, "formation_energy_eV_per_atom": -1.66, "structure_is_from": "the Materials Project"}, {"formula": "Al2S3", "space_group": "I4_1/amd", "share_of_atoms": 0.417, "formation_energy_eV_per_atom": -1.244, "structure_is_from": "the Materials Project"}], "energy_above_that_mixture_meV_per_atom": 43}, "structure": {"cell": {"a": 14.972, "b": 6.245, "c": 5.964}, "sites": [["Eu", "2a", 0, 0.1045, 0], ["Al", "4b", 0.1199, 0.6599, 0.2962], ["Al", "4b", 0.2488, 0.1746, 0.3085], ["S", "2a", 0, 0.8378, 0.4199], ["S", "4b", 0.1168, 0.315, 0.3922], ["S", "4b", 0.1189, 0.7092, 0.9235], ["S", "4b", 0.248, 0.8237, 0.4222]], "relaxed_in": "r²SCAN", "before_relaxation": {"source": "a guess, made by putting other elements into another crystal's structure, and relaxing or resizing it with learned potentials", "space_group": "Pmn2_1", "cell": {"a": 15.089, "b": 6.315, "c": 6.058}, "sites": [["Eu", "2a", 0, 0.0987, 0], ["Al", "4b", 0.1203, 0.6597, 0.2787], ["Al", "4b", 0.2491, 0.175, 0.2944], ["S", "2a", 0, 0.8311, 0.4012], ["S", "4b", 0.1182, 0.3179, 0.3713], ["S", "4b", 0.1201, 0.7103, 0.912], ["S", "4b", 0.2453, 0.8281, 0.4122]]}}, "notes_on_the_results": {"notes": ["The lowest orders that were compared lie within 1 meV per magnetic atom of each other, so in this method the crystal would order only below about 10 K, if at all, unless other pairs of spins couple more strongly.", "Through its 8 S, Eu shares edges with 6 Al, and corners with 2 Eu and 6 Al. Through its 4 S, Al1 shares an edge with 1 Eu, and corners with 3 Eu and 5 Al (Al–S–Al 107 to 110°). Through its 4 S, Al2 shares edges with 2 Eu, and corners with 6 Al (Al–S–Al 107 to 110°).", "The formation energy is relative to distorted bcc Eu (antiferromagnetic in r²SCAN), fcc Al and orthorhombic S₈.", "The relaxed crystal is itself among the listed phases, one built by analogy with a form of BaAl₄S₇.", "The magnetic order is undecided, since the lowest states are too close to rank with confidence.", "The gap depends on the order: in r²SCAN and on the same k-points, another state, with opposed spins and no net moment, has a gap that is 0.10 eV wider.", "The band gap is direct, at Γ. Both edges of the gap belong to the majority spin. The valence bands are as high at the zone-boundary point k = (0.5, 0, 0.5), to within 0.01 eV. r²SCAN puts europium's filled 4f states too high, so the real gap may be much wider than r²SCAN's. Here k is in the reciprocal axes of the conventional cell."]}, "run_times": {"relaxation_and_ground_state": ["The learned potential PET-OMat, first guess at the structure, which DFT may not use (24 atoms): 9 s on 4 vCPUs (AMD EPYC).", "r²SCAN single point, 6 runs (24 atoms, spin-polarised): from 23 s (16 k-points, light settings) to 49 s (18 k-points) on 4 vCPUs (Intel Xeon), summing to 3.2 min.", "r²SCAN single point, 8 runs (spin-polarised): from 13 s (48 atoms, 6 k-points, light settings) to 52 s (24 atoms, 80 k-points) on 16 vCPUs, summing to 3.2 min.", "r²SCAN relaxation (24 atoms, 18 k-points, spin-polarised, 6 steps): 42 s on 16 vCPUs (Intel Xeon).", "r²SCAN single point with band energies, 2 runs (24 atoms, 80 k-points, spin-polarised): 49 s (bands at 19 k-points) and 69 s (bands at 49 k-points) on 16 vCPUs (Intel Xeon).", "Together these used 1.8 vCPU-hours."]}}